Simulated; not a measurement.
{"formula": "SrCr2O4", "space_group": "Pmmn", "property": "a calculation that gave no result", "of": {"calculation": "a search for hops corrected by DFT", "settings": {"ion": "O", "by": "vacancy", "directions": 1}}, "method": {"name": "a search for hops corrected by DFT, for the crystal as relaxed in r²SCAN+U (U = 1 eV on Cr)", "program": "UPET 0.3.1, and the DFT code"}, "notes": ["The remaining notes are on the crystal's structure and ground state.", "In our tests on oxides, the gap in r²SCAN with a U missed measured ones by 0.5 eV on average, and was about as often too wide as too narrow.", "r²SCAN+U can choose the wrong magnetic order, or give one to a crystal that really has none."], "caution": "The crystal's structure or ground state is in some doubt; see the notes after the results.", "structure": {"origin_choice": 2, "cell": {"a": 5.88, "b": 11.648, "c": 5.133}, "sites": [["Sr", "2a", 0.25, 0.25, 0.1387], ["Sr", "2b", 0.25, 0.75, 0.4557], ["Cr", "4c", 0, 0, 0], ["Cr", "4e", 0.25, 0.0068, 0.5036], ["O", "4e", 0.25, 0.0915, 0.8346], ["O", "4e", 0.25, 0.5849, 0.1731], ["O", "8g", 0.003, 0.594, 0.6662]], "relaxed_in": "r²SCAN+U (U = 1 eV on Cr)", "starting_structure": "a measured one from the Crystallography Open Database"}, "ground_state": {"method": "r²SCAN+U", "program": "dft", "energy_above_hull_meV_per_atom": 0, "magnetic_order": "antiferromagnetic"}, "notes_on_the_results": {"notes": ["No barrier is given for O by vacancies, since DFT didn't settle the saddle in 10 steps from the learned potential's structure. The search ran in the learned potential PET-OMat, in a supercell of 56 atoms that repeats every 7.8 Å, with the crystal's lattice held. The vacancy is made by removing O²⁻, against a uniform background charge. As the potential relaxes it in this supercell, without DFT, the vacancy is lowest at O2. It is 0.05 eV higher at O1 and 0.29 eV higher at O3. In r²SCAN+U, O2 is the lowest, and O1 is 0.27 eV higher and O3 is 0.61 eV higher. Energies are counted from the vacancy's lowest form, and the potential's values, in the same supercell, are in brackets. Those values and all of the potential's other figures below come from structures that the potential relaxed and DFT didn't. The vacancy's hops calculated in r²SCAN+U are one from O2 to O1, of 2.94 Å along a, with its saddle at 1.56 eV (2.26); one from O2 to O3, of 2.92 Å along ⟨102⟩, at 1.75 eV (2.70); one from O2 to O3, of 2.98 Å along ⟨102⟩, at 1.86 eV (2.36); one from O1 to O3, of 2.97 Å along ⟨102⟩, at 1.87 eV (2.42); one from O3 to O3, of 2.98 Å along a, at 2.56 eV (2.67). DFT's steps broke off before they had settled the saddle at 2.56 eV, so that energy is only the last step's, and is no result. The potential's own energies, on structures that it relaxed and DFT didn't, give 2.26 eV in this supercell. Taken as they stand, DFT's give a path along a at 1.56 eV. That figure comes from a run that broke down, so it is no result. In the supercell the potential has 2.26 eV for the saddle that limits its own easiest path, and on the same structures, with no atom moved, a second potential, MACE-MPA-0, has 1.50 eV.", "The remaining notes are on the crystal's structure and ground state.", "In its magnetic order, a distortion shifts atoms by up to 0.04 Å, which is averaged out in the structure that is given."]}, "run_times": {"this_calculation": ["The learned potential PET-OMat, relaxations and nudged elastic bands for a vacancy's hops, then single points of the smaller cell in MACE-MPA-0 (55 atoms, at least 19 paths, minima and saddles relaxed again with 223 atoms): 1.9 h on 16 vCPUs (AMD EPYC).", "The learned potential PET-OMat, finite-difference Hessian to precondition DFT's steps, 8 runs (55 atoms): 26 to 30 s each on 4 vCPUs (AMD EPYC), summing to 3.8 min.", "r²SCAN+U single point, 72 runs (55 atoms, 1 k-point, spin-polarised, charged cell): 18 to 42 s each on 4 vCPUs (AMD EPYC), summing to 36 min.", "Together these used 34 vCPU-hours."]}}